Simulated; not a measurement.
{"formula": "Bi2O3", "space_group": "Pbcn", "property": "refractive index and optical absorption", "method": {"name": "r²SCAN with spin–orbit coupling, by independent particles, with the shift that would give HSE06's gap without the coupling, and without excitons, local fields or phonons", "program": "dft", "known_error": "In our tests it missed 15 measured gaps of compounds of Tl, Pb or Bi by 0.4 eV on average, mostly too low, and eight refractive indices were 4% too high."}, "notes": ["Each transition is smeared by 0.1 eV, which limits how well an onset is placed.", "Local fields would lower the index and the absorption most for light polarised perpendicular to its layers. In our tests on four layered semiconductors, that index less the one within the layers was 0.2 to 0.6 too high, so a large birefringence may be half the real one, and a small one many times too small or of the wrong sign.", "The remaining notes are on the crystal's structure and ground state.", "Without spin–orbit coupling, a wide gap in r²SCAN+rVV10 of an oxide of Bi is typically within about 10% of the measured edge of absorption.", "With spin–orbit coupling a gap in r²SCAN+rVV10 is usually too narrow, so it needn't be nearer the real one than the gap without."], "values": {"refractive_index_at_long_wavelengths": 2.4, "electronic_permittivity": 5.76, "refractive_index_at_589_nm": 2.54, "refractive_index_at_589_nm_by_polarisation": {"along a": 2.38, "along b": 2.61, "along c": 2.61}, "birefringence_at_long_wavelengths": 0.198, "birefringence_at_589_nm": 0.238, "abbe_number": 13, "onset_of_direct_absorption_at_1_per_μm_eV": 3.4, "onset_above_band_gap_eV": 0.4, "onset_of_direct_absorption_at_10_per_μm_eV": 3.7, "direct_absorption_at_589_nm_per_μm": 0, "efficiency_of_an_ideal_solar_cell_0.5_μm_thick_by_direct_absorption_percent": 1.5}, "measured": ["Measured on Bi2O3 (monoclinic, P21/c): refractive index 2.45 (at 589 nm, only one index listed).", "Measured on Bi2O3 (P21/c): refractive index 2.45 (at 589 nm).", "Measured on Bi2O3 (α (bismite), P21/c): refractive index 2.42 (at 589 nm).", "Measured on Bi2O3 (cubic): refractive index 2.42 (at 589 nm)."], "structure": {"cell": {"a": 9.997, "b": 5.649, "c": 6.034}, "sites": [["Bi", "8d", 0.1029, 0.2463, 0.0333], ["O", "4c", 0, 0.5546, 0.25], ["O", "8d", 0.0998, 0.1284, 0.4063]], "relaxed_in": "r²SCAN+rVV10", "starting_structure": "a calculated one from the Alexandria database"}, "ground_state": {"method": "r²SCAN+rVV10", "program": "dft", "energy_above_hull_meV_per_atom": 48, "magnetic_order": "none"}, "notes_on_the_results": {"notes": ["Every transition is moved up by 0.65 eV, which without the coupling would make the least direct gap 3.80 eV, as in HSE06. The coupling narrows r²SCAN's least direct gap by 0.40 eV, to 2.74 eV, which the shift makes 3.40 eV. It narrows r²SCAN's band gap by 0.39 eV, and the same change turns the 3.38 eV in HSE06 into 2.99 eV.", "Some polarisation reaches 1 per μm at 3.40 eV, and at 3.49 eV all of them do, a spread of 0.09 eV. By axis, it is first reached at 3.40 eV along a, 3.40 eV along b and 3.49 eV along c.", "Up to 10 eV, the mean ε₂, smoothed by 0.1 eV, has peaks of 8.2 at 5.3 eV and 6.2 at 6.9 eV.", "Sunlight (AM1.5G) offers 1.9 mA/cm² above the band gap of 2.99 eV, of which a film 500 nm thick on a mirror, with no reflection at its front, absorbs 0.6 by direct transitions. With only the radiative loss of a perfect absorber with that gap, a film's efficiency would be 1.5%. With so indirect a gap a real film also absorbs with a phonon's help, as silicon does, and could be far more efficient.", "Without the coupling, by the same functional and shift, absorption would reach 1 per μm at 3.80 eV, which is 0.42 eV above its band gap of 3.38 eV; the index at 589 nm would be 2.45; the Abbe number would be 16.5; a film's efficiency would be 0.2%.", "The remaining notes are on the crystal's structure and ground state.", "The crystal lies 48 meV per atom above another structure of this formula, a measured one (COD 1526458) in space group P2_1/c."]}, "run_times": {"this_property": ["r²SCAN single point, 2 runs (20 atoms): 12 s (36 k-points) and 22 s (120 k-points) on 4 vCPUs (AMD EPYC).", "r²SCAN single point with band energies (20 atoms, 36 k-points, bands at 67 k-points): 12 s on 16 vCPUs (AMD EPYC).", "r²SCAN single point with band energies (20 atoms, 36 k-points, bands at 24 k-points): 18 s on 4 vCPUs (AMD EPYC).", "HSE06 single point with band energies (20 atoms, 32 k-points, bands at 3 k-points): 31 s on 16 vCPUs (AMD EPYC).", "r²SCAN+SOC single point with band energies (20 atoms, 36 k-points, with a search for the band edges over many further k-points): 17 s on 16 vCPUs (AMD EPYC).", "r²SCAN+SOC single point with independent-particle optics (20 atoms, 75 k-points, 2,025-point k-mesh for the optics, 330 bands): 19 min on 16 vCPUs (AMD EPYC).", "r²SCAN single point with independent-particle optics (20 atoms, 75 k-points, 2,025-point k-mesh for the optics, 165 bands): 88 s on 16 vCPUs (AMD EPYC).", "r²SCAN single point with independent-particle optics (20 atoms, 75 k-points, 165 bands, k·p interpolation between the k-points): 56 s on 4 vCPUs (AMD EPYC).", "Together these used 5.9 vCPU-hours."]}}